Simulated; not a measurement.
{"formula": "Zr5GaSn3", "space_group": "P6_3/mcm", "property": "relaxed structure and formation energy", "method": {"name": "r²SCAN", "program": "dft", "known_error": "On alloys and other crystals with few anions or none in our tests, it missed measured formation enthalpies by 0.05 eV per atom and volumes by 1.5% on average. Its competing phases and elements may have used one too. Put on one zero, their energies agreed within 0.13 meV per atom in nine of ten, but about one magnetic run in fifty ended in another state."}, "notes": ["A learned potential took the relaxation's first steps, and DFT finished it. No distortion of lower symmetry was looked for, except any that an order of spins or orbitals brings, so the crystal may be unstable against one.", "The values with spin–orbit coupling rest on a further run, with no atom moved. All the others leave it out.", "The hull is built from a list of measured and predicted phases of these elements, in the same method. Most of those were relaxed by a learned potential and then loosely by DFT, which in a few left the potential's cell as it was.", "In our tests the cohesive energies of 22 transition metals missed by 0.4 eV per atom on average, and a compound carries its elements' errors in proportion.", "The states at the Fermi level are averaged over about 0.1 eV.", "A label such as Zr1 counts that element's sites, in the structure's order.", "The formation energy is relative to ω-Zr (lower in r²SCAN than its usual form), α-Ga and grey Sn.", "Our list of phases has no other structure of this formula, so none was compared.", "r²SCAN puts grey tin, the reference for Sn, about 0.1 eV per atom too far below white tin, the metal (against the real difference in Mehl et al., arXiv:2010.07168). So a metal's formation energy can be about 0.1 eV too high for each Sn atom, as our fit to measured intermetallics also finds, with a wide scatter. That changes its energy above the hull only where elemental Sn is a competing phase."], "values": {"formation_energy_eV_per_atom": -0.725, "energy_above_hull_meV_per_atom": 0, "cohesive_energy_eV_per_atom": 5.29, "band_gap_eV": 0.0, "states_at_fermi_level_per_eV_per_atom": 0.62, "unenhanced_sommerfeld_coefficient_mJ_per_K2_per_mol_of_atoms": 1.47, "density_g_per_cm3": 7.59, "volume_Å3_per_atom": 21.44, "magnetic_order": "none", "formation_energy_with_spin_orbit_eV_per_atom": -0.727, "band_gap_with_spin_orbit_eV": 0.0, "states_at_fermi_level_with_spin_orbit_per_eV_per_atom": 0.62, "dimensions_of_bonding": 3, "is_polar": false, "nearest_neighbours_Å": {"Zr–Ga": 2.73, "Zr–Zr": 2.95, "Zr–Sn": 2.99}, "neighbours": {"Zr1": "8 Zr (2 at 2.95 and 6 at 3.56 Å) and 6 Sn at 3.07 Å", "Zr2": "2 Ga at 2.73 Å, 5 Sn (2 at 2.99, 1 at 3.01 and 2 at 3.14 Å) and 8 Zr (4 at 3.56 and 4 at 3.74 Å)", "Ga": "6 Zr at 2.73 Å and 2 Ga at 2.95 Å", "Sn": "9 Zr at 2.99 to 3.14 Å and 2 Sn at 3.52 Å"}, "shortest_distances_of_other_pairs_Å": {"Ga–Sn": 3.69}, "lowest_mixture_of_other_formulas": [{"formula": "Zr5Sn4", "space_group": "P6_3/mcm", "share_of_atoms": 0.6, "formation_energy_eV_per_atom": -0.65, "structure_is_from": "the Materials Project"}, {"formula": "ZrGa", "space_group": "I4_1/amd", "share_of_atoms": 0.222, "formation_energy_eV_per_atom": -0.724, "structure_is_from": "the Materials Project"}, {"formula": "Zr5Sn3", "space_group": "P6_3/mcm", "share_of_atoms": 0.178, "formation_energy_eV_per_atom": -0.633, "structure_is_from": "the Materials Project"}], "energy_above_that_mixture_meV_per_atom": -62}, "measured": ["Measured at an unlisted temperature: a = 8.660 Å and c = 5.879 Å (Kwon and Corbett, Chemistry of Materials 4, 1348, 1992; COD 4002358). The relaxed volume is 1.1% larger. In the measured cell, the relaxed fractional coordinates put every atom within 0.11 Å of its measured place. One Zr atom's 2 nearest Ga in the measured crystal lie at a mean of 2.81 Å, and in the relaxed one the same atoms lie at a mean of 2.73 Å. Either the calculation or the measurement may be at fault, since published coordinates are often much less sure than the cell.", "Measured: volume 21.21 Å³/atom (diffraction)."], "structure": {"cell": {"a": 8.697, "c": 5.892}, "sites": [["Zr", "4d", "1/3", "2/3", 0], ["Zr", "6g", 0.2647, 0, 0.25], ["Ga", "2b", 0, 0, 0], ["Sn", "6g", 0.6111, 0, 0.25]], "relaxed_in": "r²SCAN", "before_relaxation": {"source": "a measured one from the Crystallography Open Database", "space_group": "P6_3/mcm", "cell": {"a": 8.66, "c": 5.879}, "sites": [["Zr", "4d", "1/3", "2/3", 0], ["Zr", "6g", 0.2764, 0, 0.25], ["Ga", "2b", 0, 0, 0], ["Sn", "6g", 0.6117, 0, 0.25]]}}, "notes_on_the_results": {"notes": ["The relaxed crystal is itself among the listed phases, one from the Materials Project, and the Materials Project or the COD lists a sample in its space group.", "No lower state came from starting with parallel or opposed spins."]}, "run_times": {"relaxation_and_ground_state": ["r²SCAN single point, 7 runs (18 atoms): from 12 s (96 k-points, light settings) to 51 s (96 k-points, spin-polarised, light settings) on 4 vCPUs (AMD EPYC), summing to 3.6 min.", "r²SCAN single point, 4 runs: from 10 s (18 atoms, 324 k-points) to 39 s (36 atoms, 48 k-points, spin-polarised, light settings) on 16 vCPUs (AMD EPYC), summing to 83 s.", "r²SCAN relaxation (18 atoms, 175 k-points, 4 steps): 12 s on 16 vCPUs (AMD EPYC).", "r²SCAN single point with band energies (18 atoms, 175 k-points, bands at 78 k-points): 15 s on 16 vCPUs (AMD EPYC).", "r²SCAN single point with density of states (18 atoms, 80 k-points, 640-point k-mesh for the density of states): 11 s on 16 vCPUs (AMD EPYC).", "r²SCAN+SOC single point with density of states (18 atoms, 80 k-points, 640-point k-mesh for the density of states): 41 s on 16 vCPUs (AMD EPYC).", "Together these used 57 vCPU-minutes."]}}